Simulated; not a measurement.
{"material": "amorphous Al₆₈Si₃₂ oxide", "nominal_atomic_percent": {"Al": 25.56, "O": 62.41, "Si": 12.03}, "how_its_cells_were_made": "The learned potential PET-MAD-S 1.6 cooled 6 melts of about 100 atoms (starting temperature 3700 to 4400 K) at 81 to 96 K/ps, with its pressure corrected to DFT's, to 45% of their starting temperature, and then to 300 K in a few ps. VASP, in r²SCAN+rVV10 without spin, then relaxed each glass's atoms and volume at 0 K. Springs kept the hot anions from pairing. So fast a quench leaves more disorder than a real glass has, and the composition may really crystallise or unmix.", "cell": "Number 3 of 6. One cell's values scatter about the glass's.", "atoms_in_the_cell": {"Al": 26, "O": 63, "Si": 12}, "structure": {"method": "A learned potential's quench, last relaxed in r²SCAN+rVV10 by our DFT code.", "cubic_cell_side_angstrom": 10.498, "positions_angstrom": {"Al": [[10.23, 3.96, 9.19], [7.29, 3.63, 5.14], [9.98, 4.85, 1.25], [0.99, 4.44, 6.62], [0.35, 10.39, 9.82], [8.23, 1.21, 9.11], [3.2, 0.31, 4.42], [6.06, 5.98, 2.23], [7.42, 7.08, 5.77], [1.69, 2.64, 0.99], [4.63, 8.12, 4.84], [4.79, 2.67, 5.12], [6.54, 1.77, 6.99], [9.08, 6.78, 10.2], [9.95, 3.04, 3.41], [4.38, 6.77, 7.35], [9.48, 8.77, 5.43], [6.56, 10.03, 4.63], [8.48, 8.65, 8.49], [6.05, 8.38, 10.05], [6.59, 0.53, 1.3], [1.16, 6.78, 8.74], [4.98, 1.07, 9.63], [9.44, 1.89, 0.94], [8.95, 10.41, 3.35], [6.32, 4.87, 7.78]], "O": [[3.32, 2.79, 1.52], [3.87, 6.45, 5.61], [6.26, 6.36, 6.89], [5.66, 6.89, 0.78], [6.41, 2.07, 4.88], [2.46, 3.52, 7.0], [8.48, 8.12, 6.79], [6.08, 0.08, 6.37], [9.34, 2.47, 9.62], [7.8, 7.91, 10.06], [8.94, 2.8, 4.97], [7.05, 3.59, 6.89], [5.63, 9.96, 0.29], [7.77, 6.24, 2.4], [3.32, 2.15, 4.3], [7.75, 5.3, 4.81], [9.11, 3.4, 1.8], [6.5, 1.48, 8.77], [4.31, 4.67, 0.1], [0.6, 8.84, 6.35], [0.8, 3.99, 0.3], [0.83, 5.13, 8.33], [6.57, 9.04, 8.39], [1.17, 2.9, 2.71], [2.41, 7.31, 7.5], [2.33, 8.19, 4.7], [5.25, 4.33, 4.88], [6.58, 5.18, 9.45], [1.35, 10.44, 8.4], [10.12, 3.38, 7.27], [0.44, 9.15, 0.52], [10.19, 6.72, 1.13], [1.75, 7.79, 2.32], [2.59, 0.11, 6.02], [10.38, 9.22, 3.75], [9.99, 5.06, 3.22], [4.74, 2.37, 6.83], [9.23, 10.2, 8.97], [9.15, 5.07, 10.1], [2.93, 4.7, 3.78], [3.82, 2.44, 9.22], [4.87, 6.61, 3.43], [8.96, 7.3, 4.56], [4.35, 10.37, 8.49], [10.02, 7.52, 8.88], [9.68, 1.31, 2.76], [2.17, 10.33, 3.15], [4.58, 8.47, 6.67], [0.92, 3.47, 5.0], [8.38, 10.1, 4.97], [1.94, 7.05, 10.26], [4.5, 4.79, 7.85], [0.66, 1.29, 0.43], [6.42, 8.2, 4.82], [5.63, 4.26, 2.17], [4.69, 9.87, 4.24], [8.33, 1.44, 7.19], [4.78, 7.12, 9.1], [7.15, 10.41, 2.87], [0.89, 6.1, 5.81], [5.56, 1.99, 0.75], [8.09, 0.85, 0.48], [0.14, 0.94, 6.16]], "Si": [[8.74, 5.98, 3.66], [4.73, 3.41, 1.11], [1.46, 8.93, 3.4], [1.24, 10.43, 6.82], [1.65, 7.47, 6.05], [4.21, 5.45, 4.38], [9.55, 2.13, 6.4], [5.34, 9.65, 7.5], [5.25, 5.85, 10.05], [1.01, 7.71, 0.88], [3.77, 3.27, 7.85], [2.12, 3.31, 3.95]]}}, "density": {"method": "The volume that VASP's r²SCAN+rVV10 gave after the learned potential's quench.", "known_error": "It was 4% from the measured density (root mean square) in 45 oxide glasses and dense films.", "g_per_cm3": 2.94}, "thermal_conductivity": {"method": "Calculated by the harmonic theory of Allen and Feldman, in r²SCAN+rVV10 without spin, by our plane-wave PAW DFT code. That relaxed the cell's atoms again at its volume, to 0.003 eV/Å, and found its force constants by perturbation theory, at 500 eV and Γ. They were interpolated to 4×4×4 wavevectors, with the long-ranged forces of the Born charges. A mode's diffusivity sums its couplings to the others by the heat flux, and we gave that sum's delta function a Gaussian's standard deviation of 1.5 meV, which is four spacings of the lower half of the modes. The modes have Bose–Einstein statistics, and the structure is frozen at every temperature. Anharmonicity, the long free paths of sound waves, any electrons' heat and a film's interfaces are left out.", "known_error": "It usually reads low, and it failed its check on films. For about 55 bulk oxide glasses at room temperature, it gave a median 0.8 of the measured value, and 0.65 to 1.1 for eight in ten. About a quarter of those were measured as diffusivities, which we multiplied by our own heat capacities. For 19 oxide and nitride films the median was 0.8 too, but that range was 0.5 to 1.6, and it predicted the changes between one laboratory's films no better than assuming none. In–Zn and In–Ga–Zn oxides read 0.45 to 0.75, and no oxide of Hf or Zr could be checked. Other temperatures are nearly unchecked, and the cold values can be much lower still, as Si₃N₄'s was at 100 K.", "at_300_k_w_per_m_k": 1.2, "along_x_y_and_z_at_300_k_w_per_m_k": [1.01, 1.32, 1.27], "by_temperature_w_per_m_k": {"100 K": 0.471, "150 K": 0.734, "200 K": 0.936, "250 K": 1.09, "300 K": 1.2, "400 K": 1.35, "500 K": 1.43, "600 K": 1.49}}, "dielectric_response": {"method": "Perturbation theory in r²SCAN+rVV10 by our DFT code, on a shifted 2×2×2 mesh, with the ions' part from the harmonic modes at Γ. One soft mode can dominate that part in a cell.", "known_error": "These weren't themselves checked against measurements. In 356 oxide cells both constants were a median 2% above those of a method in VASP, whose static constant erred by about 25% against measured oxides. That one was 1.6 to 1.8 times too high for five of nine films with much La or Zr, and only 0.4 to 0.6 of the four highest measured constants, those of Nb₂O₅, SrTa₂O₆, LaLuO₃ and a bismuth borate.", "electronic_dielectric_constant": 2.64, "static_dielectric_constant": 6.78, "mean_born_charges_e": {"Al": 2.77, "O": -1.75, "Si": 3.18}}, "run_times": ["r²SCAN+rVV10 relaxation, perturbation theory with a field and Allen–Feldman sums in our DFT code (101 atoms): 370 s on 16 vCPUs (AMD EPYC)."]}